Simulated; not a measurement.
{"formula": "ThZn3Ga", "space_group": "I4mm", "property": "plasma frequency and Fermi velocity", "method": {"name": "r²SCAN", "program": "The DFT code and BoltzTraP2 26.3.1", "known_error": "In our tests on 28 metals, its plasma frequencies missed the measured ones by 13% in the median and were mostly too high, most of all in the magnets Fe and FeSn, at 1.7 and 2.6 times the measured."}, "notes": ["BoltzTraP2 interpolated the bands from 525 irreducible k-points. The sums over the Fermi surface are at 300 K, without spin–orbit coupling. The plasma frequency is Drude's, unscreened. All electrons are taken to have one mean free path λ, which isn't calculated. Correlations that make electrons heavier are left out."], "structure": {"cell": {"a": 4.213, "c": 10.461}, "sites": [["Th", "2a", 0, 0, 0], ["Zn", "2a", 0, 0, 0.3797], ["Zn", "4b", 0, 0.5, 0.2512], ["Ga", "2a", 0, 0, 0.614]], "relaxed_in": "r²SCAN", "starting_structure": "a calculated one from the Alexandria database"}, "values": {"plasma_frequency_eV": 4.62, "rms_fermi_velocity_1e5_m_per_s": 7.06, "resistivity_times_mean_free_path_1e-16_ohm_m2": 17.0, "lowest_plasma_frequency_eV": 4.41, "highest_plasma_frequency_eV": 4.71, "resistivity_times_mean_free_path_along_best_axis_1e-16_ohm_m2": 16.9, "resistivity_times_mean_free_path_along_worst_axis_1e-16_ohm_m2": 17.0}, "ground_state": {"method": "r²SCAN", "program": "dft", "energy_above_hull_meV_per_atom": 0, "magnetic_order": "none"}, "notes_on_the_results": {"notes": ["The plasma frequency is 4.71 eV in the ab plane and 4.41 along c, with a root mean square of 4.62. On their own k-mesh, these sums have 0.30 states per eV and atom at the Fermi level.", "The resistivity times λ is 16.9 × 10⁻¹⁶ Ω m² in the ab plane and 17.0 along c, with a harmonic mean of 17.0."]}, "run_times": {"this_property": ["r²SCAN single point with band energies, 4 runs (5 atoms, 512 k-points): from 16 s (bands at 89 k-points) to 1.8 min (bands at 320 k-points) on 4 vCPUs (Intel Xeon), summing to 3.0 min.", "r²SCAN single point with band energies (5 atoms, 512 k-points, bands at 525 k-points): 13 s on 16 vCPUs (Intel Xeon).", "BoltzTraP2, band interpolation and Boltzmann transport, 3 runs (5 atoms, 3 bands): from 11 s (525 irreducible k-points) to 14 s (210 irreducible k-points) on 4 vCPUs (Intel Xeon), summing to 37 s.", "Together these used 18 vCPU-minutes."]}}